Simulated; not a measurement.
{"formula": "AgGeTaO5", "space_group": "C2/c", "property": "infrared spectrum", "method": {"name": "r²SCAN, from the harmonic vibrations at Γ and the Born charges", "program": "dft", "known_error": "In our tests of r²SCAN on 200 measured infrared and Raman lines of 41 crystals, half of the frequencies were within 1.6% and nine in ten within 7%, soft ones worst, but no intensity was compared with a measurement."}, "notes": ["By symmetry, the optical modes are 9Ag + 12Bg, seen in Raman spectra alone; and 11Au + 13Bu, seen in infrared spectra alone.", "Only a few kinds of bond are examined in naming a mode's motion, so it may also stretch others.", "The lines are at their harmonic, transverse frequencies. Stability away from Γ wasn't calculated. Intensities are areas, averaged over directions and for a mole of the formula as it's written. A relative one has the largest as 100, and is null where symmetry forbids the line. Brackets give the direction of the field that is absorbed. Only the main shares of the kinetic energy are given.", "The values leave out spin–orbit coupling.", "The remaining notes are on the crystal's structure and ground state.", "r²SCAN puts Cu's and Ag's filled d levels too high, so such a compound's gap is typically 0.8 to 1.5 eV too narrow, and can close."], "caution": "Some of these results are doubtful; see the notes after them.", "structure": {"cell": {"a": 6.909, "b": 9.01, "c": 7.466, "beta": 115.14}, "sites": [["Ag", "4e", 0, 0.3285, 0.25], ["Ge", "4e", 0, 0.6841, 0.25], ["Ta", "4a", 0, 0, 0], ["O", "4e", 0, 0.0629, 0.25], ["O", "8f", 0.0953, 0.2036, 0.6129], ["O", "8f", 0.199, 0.4345, 0.9091]], "relaxed_in": "r²SCAN", "starting_structure": "a calculated one from the Open Quantum Materials Database"}, "values": {"infrared_active_lines": 24, "strongest_line_cm-1": 509, "its_intensity_km_per_mol": 1509, "total_intensity_km_per_mol": 9823, "highest_polar_longitudinal_frequency_cm-1": 876, "lines": [{"frequency_cm-1": 17, "symmetry": "Bu (⊥ b)", "relative_intensity": 17, "raman_active": false, "kinetic_energy": "Ag 42%, Ta 22%, Ge 18%"}, {"frequency_cm-1": 33, "symmetry": "Bg", "relative_intensity": null, "raman_active": true, "kinetic_energy": "Ag 59%, O 29%"}, {"frequency_cm-1": 40, "symmetry": "Bg", "relative_intensity": null, "raman_active": true, "kinetic_energy": "Ag 47%, O 42%"}, {"frequency_cm-1": 49, "symmetry": "Bu (⊥ b)", "relative_intensity": 14, "raman_active": false, "kinetic_energy": "Ta 60%, Ag 32%"}, {"frequency_cm-1": 89, "symmetry": "Bu (⊥ b)", "relative_intensity": 2, "raman_active": false, "kinetic_energy": "Ag 69%"}, {"frequency_cm-1": 89, "symmetry": "Bg", "relative_intensity": null, "raman_active": true, "kinetic_energy": "Ag 92%"}, {"frequency_cm-1": 99, "symmetry": "Au (∥ b)", "relative_intensity": 1, "raman_active": false, "kinetic_energy": "Ta 52%, Ag 27%"}, {"frequency_cm-1": 101, "symmetry": "Ag", "relative_intensity": null, "raman_active": true, "kinetic_energy": "Ag 81%"}, {"frequency_cm-1": 125, "symmetry": "Bu (⊥ b)", "relative_intensity": 25, "raman_active": false, "kinetic_energy": "Ta 46%, O 43%"}, {"frequency_cm-1": 132, "symmetry": "Au (∥ b)", "relative_intensity": 0, "raman_active": false, "kinetic_energy": "Ag 42%, Ta 38%, O 20%"}, {"frequency_cm-1": 133, "symmetry": "Bg", "relative_intensity": null, "raman_active": true, "kinetic_energy": "O 74%, Ge 25%"}, {"frequency_cm-1": 152, "symmetry": "Ag", "relative_intensity": null, "raman_active": true, "kinetic_energy": "O 61%, Ge 21%, Ag 18%"}, {"frequency_cm-1": 167, "symmetry": "Bu (⊥ b)", "relative_intensity": 26, "raman_active": false, "kinetic_energy": "O 70%, Ge 15%"}, {"frequency_cm-1": 208, "symmetry": "Au (∥ b)", "relative_intensity": 5, "raman_active": false, "kinetic_energy": "Ta 54%, O 36%"}, {"frequency_cm-1": 212, "symmetry": "Bg", "relative_intensity": null, "raman_active": true, "kinetic_energy": "Ge 51%, O 48%"}, {"frequency_cm-1": 221, "symmetry": "Bu (⊥ b)", "relative_intensity": 39, "raman_active": false, "kinetic_energy": "O 80%"}, {"frequency_cm-1": 226, "symmetry": "Au (∥ b)", "relative_intensity": 24, "raman_active": false, "kinetic_energy": "O 82%"}, {"frequency_cm-1": 231, "symmetry": "Ag", "relative_intensity": null, "raman_active": true, "kinetic_energy": "O 73%, Ge 27%"}, {"frequency_cm-1": 232, "symmetry": "Bu (⊥ b)", "relative_intensity": 24, "raman_active": false, "kinetic_energy": "O 70%, Ta 20%"}, {"frequency_cm-1": 248, "symmetry": "Au (∥ b)", "relative_intensity": 13, "raman_active": false, "kinetic_energy": "Ta 39%, O 38%, Ge 23%"}, {"frequency_cm-1": 266, "symmetry": "Bu (⊥ b)", "relative_intensity": 3, "raman_active": false, "kinetic_energy": "O 78%"}, {"frequency_cm-1": 300, "symmetry": "Bg", "relative_intensity": null, "raman_active": true, "kinetic_energy": "O 63%, Ge 37%"}, {"frequency_cm-1": 308, "symmetry": "Au (∥ b)", "relative_intensity": 34, "raman_active": false, "kinetic_energy": "O 86%"}, {"frequency_cm-1": 308, "symmetry": "Ag", "relative_intensity": null, "raman_active": true, "kinetic_energy": "O 97%"}, {"frequency_cm-1": 331, "symmetry": "Bg", "relative_intensity": null, "raman_active": true, "kinetic_energy": "O 88%"}, {"frequency_cm-1": 356, "symmetry": "Bu (⊥ b)", "relative_intensity": 50, "raman_active": false, "kinetic_energy": "O 50%, Ge 38%"}, {"frequency_cm-1": 365, "symmetry": "Au (∥ b)", "relative_intensity": 14, "raman_active": false, "kinetic_energy": "O 69%, Ta 31%"}, {"frequency_cm-1": 373, "symmetry": "Ag", "relative_intensity": null, "raman_active": true, "kinetic_energy": "O 82%, Ge 17%"}, {"frequency_cm-1": 388, "symmetry": "Au (∥ b)", "relative_intensity": 1, "raman_active": false, "kinetic_energy": "O 68%, Ge 22%"}, {"frequency_cm-1": 415, "symmetry": "Ag", "relative_intensity": null, "raman_active": true, "kinetic_energy": "O 87%"}, {"frequency_cm-1": 416, "symmetry": "Bg", "relative_intensity": null, "raman_active": true, "kinetic_energy": "O 82%, Ge 18%"}, {"frequency_cm-1": 436, "symmetry": "Bu (⊥ b)", "relative_intensity": 37, "raman_active": false, "kinetic_energy": "O 70%, Ge 24%"}, {"frequency_cm-1": 446, "symmetry": "Au (∥ b)", "relative_intensity": 0, "raman_active": false, "kinetic_energy": "O 87%"}, {"frequency_cm-1": 477, "symmetry": "Bg", "relative_intensity": null, "raman_active": true, "kinetic_energy": "O 87%"}, {"frequency_cm-1": 485, "symmetry": "Ag", "relative_intensity": null, "raman_active": true, "kinetic_energy": "O 100%"}, {"frequency_cm-1": 509, "symmetry": "Bu (⊥ b)", "relative_intensity": 100, "raman_active": false, "kinetic_energy": "O 99%"}, {"frequency_cm-1": 689, "symmetry": "Bu (⊥ b)", "relative_intensity": 55, "raman_active": false, "kinetic_energy": "O 87%", "motion": "stretches Ge–O"}, {"frequency_cm-1": 703, "symmetry": "Au (∥ b)", "relative_intensity": 91, "raman_active": false, "kinetic_energy": "O 86%", "motion": "stretches Ge–O"}, {"frequency_cm-1": 710, "symmetry": "Bg", "relative_intensity": null, "raman_active": true, "kinetic_energy": "O 92%", "motion": "stretches Ge–O"}, {"frequency_cm-1": 737, "symmetry": "Bu (⊥ b)", "relative_intensity": 74, "raman_active": false, "kinetic_energy": "O 89%", "motion": "stretches Ge–O"}, {"frequency_cm-1": 744, "symmetry": "Bg", "relative_intensity": null, "raman_active": true, "kinetic_energy": "O 91%", "motion": "stretches Ge–O"}, {"frequency_cm-1": 749, "symmetry": "Ag", "relative_intensity": null, "raman_active": true, "kinetic_energy": "O 89%", "motion": "stretches Ge–O"}, {"frequency_cm-1": 849, "symmetry": "Au (∥ b)", "relative_intensity": 0, "raman_active": false, "kinetic_energy": "O 98%", "motion": "stretches Ge–O"}, {"frequency_cm-1": 905, "symmetry": "Ag", "relative_intensity": null, "raman_active": true, "kinetic_energy": "O 100%", "motion": "stretches Ge–O"}, {"frequency_cm-1": 942, "symmetry": "Bg", "relative_intensity": null, "raman_active": true, "kinetic_energy": "O 96%"}]}, "ground_state": {"method": "r²SCAN", "program": "dft", "energy_above_hull_meV_per_atom": 9, "magnetic_order": "none"}, "notes_on_the_results": {"notes": ["The second strongest line, at 703 cm⁻¹, is 91% as strong as the strongest, so a small error could make them change places.", "The Born charges, as means over directions and each element's atoms, are 1.41 for Ag, 3.94 for Ge, 7.43 for Ta and −2.56 for O. A line's dipole needn't follow from the mean Born charges, since their principal values run from 6.08 to 8.97 for Ta and from −6.46 to −1.13 for O.", "The polar mode at 17 cm⁻¹ is so soft that a small error in the forces would move it far.", "The lowest vibration at Γ, at 17 cm⁻¹, is too near zero to tell whether the crystal would distort."]}, "run_times": {"this_property": ["r²SCAN DFPT Γ-point phonons, permittivity and Born charges with their ground state (16 atoms, 84 k-points, further k-points of its own for the field's response): 50 s on 16 vCPUs (AMD EPYC)."]}}